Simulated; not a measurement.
{"formula": "LaFe4Al8", "space_group": "I4/mmm", "property": "phonon spectrum", "method": {"name": "harmonic phonons by finite displacements in r²SCAN", "program": "The DFT code for the forces and phonopy 4.13 for the interpolation, with our own scripts for the force constants and sums", "known_error": "In our tests on crystals that r²SCAN makes magnetic metals, the highest optical frequency at Γ, without any longitudinal shift, was typically 4% from the measured one and at worst 19% (12 crystals), but it gave a stable ferromagnet (hcp Co) a large imaginary mode in two programs."}, "notes": ["The force constants are from frozen waves at 11 distinct wavevectors, on a superlattice that is at least 20 Å across.", "The k-mesh stands for a supercell 40 Å across, and not the 48 or more that we aim at in a metal, to keep within our limits on one calculation's memory and time.", "Its magnetic state has less symmetry than its space group, as has any distortion that comes with it, which can split modes, and where it makes two kinds of one named point, the softer is listed.", "The electrons are smeared by 0.15 eV, which weakens any anomaly that comes from the Fermi surface.", "The sums over the modes are given whether or not the crystal survives to each temperature, and leave out anharmonicity, thermal expansion, the electrons' part and the spins' part.", "The k-points can move a metal's low modes far: in our tests a denser mesh raised one by half in one metal, and made a large imaginary one real in another.", "An instability that the Fermi surface causes between the calculated wavevectors could be missed, as could a weak one to a uniform strain.", "The Debye temperature is that of a Debye spectrum with the same mean frequency, and can lie far from the usual one, which rests on the sound waves.", "The dispersion's lines are in the reciprocal axes of the conventional cell, and run from Γ up to the wave that doubles the primitive cell. A point with * is interpolated, which is least sure for the lowest branches, and can make a real mode imaginary. The moments make some equivalent directions unlike. Each line is only one of those, and its indices don't say which.", "Wavevectors q are in the reciprocal axes of the conventional cell. After ≡ comes the shortest equivalent one.", "The remaining notes are on the crystal's structure and ground state.", "r²SCAN can give a metal moments that are too large, or that the real one lacks, and can choose the wrong order."], "structure": {"cell": {"a": 8.901, "c": 5.015}, "sites": [["La", "2a", 0, 0, 0], ["Fe", "8f", 0.25, 0.25, 0.25], ["Al", "8i", 0.3468, 0, 0], ["Al", "8j", 0.2712, 0.5, 0]], "relaxed_in": "r²SCAN", "starting_structure": "a calculated one from the Materials Project"}, "values": {"has_imaginary_modes": false, "highest_frequency_cm-1": 367, "optical_frequencies_at_gamma_cm-1": [138, 139, 142, 150, 171, 173, 184, 187, 189, 199, 204, 210, 213, 218, 222, 233, 236, 241, 245, 245, 245, 260, 267, 269, 302, 309, 313, 317, 318, 327, 329, 339, 339, 349, 351, 353], "frequencies_at_zone_boundary_cm-1": {"q = (1/2, 1/2, 0)": [76, 104, 108, 121, 130, 142, 146, 151, 174, 176, 179, 186, 195, 198, 207, 216, 218, 221, 222, 239, 240, 241, 247, 254, 258, 262, 266, 302, 309, 319, 326, 330, 331, 333, 337, 344, 344, 346, 346], "q = (1/2, 0, 1/2)": [87, 114, 121, 132, 155, 159, 162, 179, 182, 186, 191, 196, 197, 209, 210, 211, 217, 222, 234, 244, 245, 246, 252, 259, 260, 268, 269, 286, 294, 307, 307, 310, 313, 320, 335, 340, 343, 346, 348], "q = (0, 0, 1) ≡ (1, 0, 0)": [98, 104, 107, 108, 108, 111, 146, 172, 184, 187, 188, 192, 196, 199, 200, 206, 210, 231, 235, 241, 241, 243, 250, 254, 254, 274, 275, 284, 295, 319, 321, 321, 324, 332, 334, 341, 342, 347, 367]}, "dispersion_cm-1": {"(ζ, 0, 0)": {"ζ = 0": [0, 0, 0, 138, 139, 142, 150, 171, 173, 184, 187, 189, 199, 205, 210, 213, 218, 222, 233, 235, 241, 245, 245, 245, 260, 267, 269, 302, 309, 313, 317, 318, 327, 329, 339, 339, 349, 351, 353], "ζ = 1/2": [65, 67, 112, 125, 132, 133, 140, 162, 174, 183, 184, 190, 199, 202, 205, 208, 219, 223, 233, 239, 240, 243, 247, 251, 262, 263, 264, 302, 303, 311, 326, 328, 331, 331, 333, 336, 341, 349, 359], "ζ = 1": [98, 104, 107, 108, 108, 111, 146, 172, 184, 187, 188, 192, 196, 199, 200, 206, 210, 231, 235, 241, 241, 243, 250, 254, 254, 274, 275, 284, 295, 319, 321, 321, 324, 332, 334, 341, 342, 347, 367]}, "(ζ, ζ, 0)": {"ζ = 0": [0, 0, 0, 138, 139, 142, 150, 171, 173, 184, 187, 189, 199, 205, 210, 213, 218, 222, 233, 235, 241, 245, 245, 245, 260, 267, 269, 302, 309, 313, 317, 318, 327, 329, 339, 339, 349, 351, 353], "ζ = 1/4*": [47, 61, 83, 130, 136, 138, 143, 172, 174, 178, 182, 190, 198, 201, 203, 211, 214, 228, 235, 235, 240, 244, 246, 255, 258, 261, 265, 302, 306, 316, 322, 326, 329, 332, 337, 341, 346, 349, 350], "ζ = 1/2": [76, 104, 108, 121, 130, 142, 146, 151, 174, 176, 179, 186, 195, 198, 207, 216, 218, 221, 222, 239, 240, 241, 247, 254, 258, 262, 266, 302, 309, 319, 326, 330, 331, 333, 337, 344, 344, 346, 346]}, "(0, 0, ζ)": {"ζ = 0": [0, 0, 0, 138, 139, 142, 150, 171, 173, 184, 187, 189, 199, 205, 210, 213, 218, 222, 233, 235, 241, 245, 245, 245, 260, 267, 269, 302, 309, 313, 317, 318, 327, 329, 339, 339, 349, 351, 353], "ζ = 1/2": [97, 107, 109, 139, 141, 151, 174, 176, 180, 186, 186, 203, 204, 208, 213, 214, 214, 225, 234, 246, 246, 246, 248, 252, 264, 264, 273, 292, 297, 298, 299, 318, 318, 324, 332, 333, 340, 341, 346], "ζ = 1": [98, 104, 107, 108, 108, 111, 146, 172, 184, 187, 188, 192, 196, 199, 200, 206, 210, 231, 235, 241, 241, 243, 250, 254, 254, 274, 275, 284, 295, 319, 321, 321, 324, 332, 334, 341, 342, 347, 367]}}, "density_of_states": {"bin_width_cm-1": 20, "percent_of_modes": [0, 0, 0, 1, 3, 4, 4, 5, 7, 10, 10, 10, 11, 6, 3, 10, 11, 7, 0]}, "mean_frequency_cm-1": 236, "mean_frequency_by_element_cm-1": {"La": 126, "Fe": 205, "Al": 264}, "debye_temperature_of_the_mean_frequency_K": 452, "widest_gap_cm-1": 0, "zero_point_energy_meV_per_atom": 43.8, "vibrational_free_energy_meV_per_atom": {"50 K": 44, "100 K": 42, "200 K": 31, "298 K": 10, "600 K": -96, "1000 K": -294}, "vibrational_entropy_J_per_K_mol_atoms": {"50 K": 1.0, "100 K": 5.5, "200 K": 16.3, "298 K": 24.7, "600 K": 41.1, "1000 K": 53.6}, "isochoric_heat_capacity_J_per_K_mol_atoms": {"50 K": 2.9, "100 K": 11.0, "200 K": 19.5, "298 K": 22.2, "600 K": 24.2, "1000 K": 24.7}, "isochoric_specific_heat_at_298_K_J_per_g_K": 0.5, "mean_on_site_force_constant_N_per_m": {"La": 151, "Fe": 148, "Al": 118}, "rms_displacement_along_one_axis_at_298_K_Å": {"La": 0.068, "Fe": 0.066, "Al": 0.078}, "rms_displacement_along_one_axis_at_0_K_Å": {"La": 0.033, "Fe": 0.04, "Al": 0.051}, "rms_displacement_by_axis_at_298_K_Å": {"La": {"c": 0.072, "perpendicular to c": 0.065}, "Fe": {"c": 0.065, "perpendicular to c": 0.067}, "Al": {"c": 0.08, "perpendicular to c": 0.076}}}, "ground_state": {"method": "r²SCAN", "program": "dft", "energy_above_hull_meV_per_atom": 0, "magnetic_order": "antiferromagnetic"}, "notes_on_the_results": {"notes": ["The zone's boundary is listed only where a wave doubles the cell. The softest mode there has 38% of its kinetic energy on La, 33% on Al and 30% on Fe, and moves the atoms mostly along c.", "The spectrum has no gap wider than 6 cm⁻¹.", "The forces are those of its calculated antiferromagnetic order at 0 K."]}, "run_times": {"this_property": ["r²SCAN single point, 124 runs (spin-polarised): from 25 s (26 atoms, 128 k-points) to 8.7 min (104 atoms, 32 k-points) on 16 vCPUs, summing to 5.9 h.", "phonopy, phonon spectrum and thermal properties from given force constants (13 atoms): 3 s on 4 vCPUs (AMD EPYC).", "phonopy, phonon density of states from given force constants (13 atoms): 2 s on 4 vCPUs (Intel Xeon).", "phonopy, phonon dispersion from given force constants (13 atoms): 1 s on 4 vCPUs (Intel Xeon).", "Together these used 95 vCPU-hours."]}}